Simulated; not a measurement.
{"formula": "BaF2", "space_group": "Fm-3m", "property": "surface energy and band edges", "of": {"face": "(1 1 0)", "termination": "BaF2, with BaF2 at 2.19 Å beneath it as cut"}, "method": {"name": "r²SCAN on a slab, with HSE06 for the band edges that are marked so", "program": "dft", "known_error": "In our tests on ten faces, ionisation energies were on average 0.4 eV off in HSE06 and 0.8 in r²SCAN, and up to 1.1 and 1.7 too low (MgO), and seven faces' affinities 0.3 and 0.4 eV off on average, and up to 0.9 and 1.2; the surface energy is untested."}, "notes": ["The band edges are the crystal's own, and leave out the face's states in the gap.", "The cut breaks 14.7 Ba–F (2.68 Å) bonds per nm², for the two new faces together.", "The slab is bare and stoichiometric. A learned potential (PET-OMat) chose its cut and starting positions, from which r²SCAN relaxed it, with its middle held. A reconstruction may have been missed.", "The remaining notes are on the crystal's structure and ground state.", "The gap of a halide in r²SCAN is typically 25 to 35% too narrow, by our tests."], "caution": "Some of these results are doubtful; see the notes after them.", "structure": {"cell": {"a": 6.194}, "sites": [["Ba", "4a", 0, 0, 0], ["F", "8c", 0.25, 0.25, 0.25]], "relaxed_in": "r²SCAN", "starting_structure": "a measured one from the Crystallography Open Database", "slab": {"atoms": 30, "thickness_A": 21.9, "surface_cell": {"a": 4.38, "b": 6.19, "gamma": 90.0}}}, "values": {"surface_energy_J_per_m2": 0.5, "ionisation_energy_eV": 7.09, "electron_affinity_eV": -0.32, "ionisation_energy_hse06_eV": 8.11, "electron_affinity_hse06_eV": -0.66, "filled_surface_states_above_valence_top_eV": 0.38, "tensile_surface_stress_averaged_over_directions_N_per_m": 0.2, "outer_atoms_move_out_from_slab_middle_A": {"Ba": -0.14, "F": -0.07}}, "measured": ["Measured on BaF2 (fluorite, Fm-3m): surface energy 0.28 J/m² (controlled cleavage).", "Measured on BaF2 (Fm-3m): surface energy 0.28 J/m² (single crystal, solid-vapour)."], "ground_state": {"method": "r²SCAN", "program": "dft", "energy_above_hull_meV_per_atom": 0, "magnetic_order": "none"}, "notes_on_the_results": {"notes": ["The slab's lowest empty level lies 0.6 eV below the crystal's conduction band. It isn't counted as a state of the face, since it is bound by under 0.7 eV, if at all, and so probably spreads into the vacuum.", "The gap is wider than any in our tests, so the band edges may be off by more than in those.", "Another cut of this face gives 0.46 J/m²."]}, "run_times": {"this_property": ["The learned potential PET-OMat, first guess at the structure, which DFT may not use (3 atoms): 16 s on 4 vCPUs (AMD EPYC).", "The learned potential PET-OMat, screening and relaxations of candidate slabs, 3 runs (at most 128 atoms): from 30 s (1 face) to 53 s (7 faces) on 16 vCPUs (AMD EPYC), summing to 2.0 min.", "r²SCAN relaxation in a fixed cell, 2 runs (16 k-points, cell with vacuum): 11 s (12 atoms, 4 steps) and 12 s (18 atoms, 2 steps) on 4 vCPUs (AMD EPYC).", "r²SCAN relaxation in a fixed cell, 6 runs (cell with vacuum): from 10 s (21 atoms, 12 k-points, 5 steps) to 37 s (60 atoms, 8 k-points, 4 steps) on 16 vCPUs (AMD EPYC), summing to 2.1 min.", "r²SCAN single point, 12 runs: from 5 s (3 atoms, 175 k-points) to 30 s (30 atoms, 20 k-points, cell with vacuum) on 4 vCPUs (AMD EPYC), summing to 2.7 min.", "r²SCAN single point, 4 runs (cell with vacuum): from 16 s (42 atoms, 10 k-points) to 40 s (60 atoms, 10 k-points) on 16 vCPUs (AMD EPYC), summing to 91 s.", "r²SCAN single point with band energies, 2 runs: 4 s (3 atoms, 5×5×5 k-mesh, bands at 1 k-point) and 18 s (18 atoms, 25 k-points, bands at 16 k-points, cell with vacuum) on 4 vCPUs (AMD EPYC).", "r²SCAN single point with band energies, 3 runs (cell with vacuum): from 23 s (30 atoms, 20 k-points, bands at 26 k-points) to 50 s (60 atoms, 10 k-points, bands at 21 k-points) on 16 vCPUs (AMD EPYC), summing to 1.8 min.", "HSE06 single point with band energies (3 atoms, 5×5×5 k-mesh, bands at 2 k-points): 7 s on 16 vCPUs (AMD EPYC).", "HSE06 single point, 4 runs (cell with vacuum): from 20 s (12 atoms, 9 k-points) to 8.2 min (42 atoms, 3 k-points) on 16 vCPUs (AMD EPYC), summing to 17 min.", "Together these used 6.7 vCPU-hours.", "These runs were for 4 cuts of its faces together."]}}